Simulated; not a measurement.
{"formula": "V6W2Al", "space_group": "C2/m", "property": "plasma frequency and Fermi velocity", "method": {"name": "r²SCAN", "program": "The DFT code and BoltzTraP2 26.3.1", "known_error": "In our tests on 28 metals, its plasma frequencies missed the measured ones by 13% in the median and were mostly too high, most of all in the magnets Fe and FeSn, at 1.7 and 2.6 times the measured."}, "notes": ["BoltzTraP2 interpolated the bands from 3365 irreducible k-points. The sums over the Fermi surface are at 300 K, without spin–orbit coupling. The plasma frequency is Drude's, unscreened. All electrons are taken to have one mean free path λ, which isn't calculated. Correlations that make electrons heavier are left out.", "These are the figures of the magnetic order that is given, and can change much with that order."], "caution": "The crystal's structure or ground state is in some doubt; see the notes after the results.", "structure": {"cell": {"a": 12.439, "b": 4.333, "c": 5.015, "beta": 110.42}, "sites": [["V", "4i", 0.2264, 0, 0.1127], ["V", "4i", 0.337, 0, 0.6727], ["V", "4i", 0.4422, 0, 0.2322], ["W", "4i", 0.1144, 0, 0.564], ["Al", "2a", 0, 0, 0]], "relaxed_in": "r²SCAN", "starting_structure": "a calculated one from the Alexandria database"}, "values": {"plasma_frequency_eV": 2.65, "rms_fermi_velocity_1e5_m_per_s": 1.91, "resistivity_times_mean_free_path_1e-16_ohm_m2": 14.6, "lowest_plasma_frequency_eV": 2.46, "highest_plasma_frequency_eV": 2.81, "resistivity_times_mean_free_path_along_best_axis_1e-16_ohm_m2": 13.4, "resistivity_times_mean_free_path_along_worst_axis_1e-16_ohm_m2": 16.8}, "ground_state": {"method": "r²SCAN", "program": "dft", "energy_above_hull_meV_per_atom": 93, "magnetic_order": "antiferromagnetic", "kind_of_order_is_decided_in_this_method": false}, "notes_on_the_results": {"notes": ["The plasma frequency is 2.81 eV at 11° from a, 2.67 along b and 2.46 at 11° from the normal to the ab plane, with a root mean square of 2.65. On their own k-mesh, these sums have 1.03 states per eV and atom at the Fermi level.", "The resistivity times λ is 13.4 × 10⁻¹⁶ Ω m² at 3° from a, 14.1 along b and 16.8 at 3° from the normal to the ab plane, with a harmonic mean of 14.6.", "The remaining notes are on the crystal's structure and ground state.", "The magnetic order is undecided, since the lowest states are too close to rank with confidence. DFT often gives a metal weak moments that the real one lacks, so this one's may not be real."]}, "run_times": {"this_property": ["r²SCAN single point with band energies, 12 runs (9 atoms, 800 k-points, spin-polarised): from 40 s to 74 s (both of those: bands at 673 k-points) on 16 vCPUs (AMD EPYC), summing to 12 min.", "BoltzTraP2, band interpolation and Boltzmann transport, 3 runs (9 atoms, 16 bands): from 6 s (164 irreducible k-points) to 15 s (1,214 irreducible k-points) on 4 vCPUs (AMD EPYC), summing to 29 s.", "BoltzTraP2, band interpolation and Boltzmann transport (9 atoms, 16 bands, 3,365 irreducible k-points): 31 s on 32 vCPUs (Intel Xeon).", "Together these used 3.4 vCPU-hours."]}}